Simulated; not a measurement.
{"formula": "WMo5", "space_group": "C2/m", "property": "orbital make-up of the electronic states", "method": {"name": "r²SCAN, with Löwdin's projections of the states", "program": "our DFT code", "known_error": "In our tests on 61 crystals, our DFT code and VASP agreed within 0.05 eV on a centre and 1 point on a share nine times in ten, but another choice of orbitals often changes a share by 10 to 60% of itself, and typically moves a centre by 0.1 eV, or by 0.3 for an early metal's d and 0.7 for a metal's p."}, "notes": ["Our DFT code projects the states on free atoms' orbitals, made orthogonal by Löwdin's method, and our own script averages over energy, so counts and shares are approximate.", "A shell's centre is the mean energy of the middle 80% of its filled states, over all its element's atoms, and its marks are the means around their 10% and 90% points. Its count includes its share of the bonds, so a formally empty shell has one too.", "Energies are from the Fermi level, and states are counted down to −17 eV. A shell may have gaps between its marks, so its centre is a mean and needn't be a level. Weight in a distant band can pull a mark far out, and the centre too.", "Densities of states are of both spins, and are converged to about 5%, except beside narrow peaks and in dips. Those at the Fermi level are averaged over about 0.1 eV, so beside a steep edge they take in its tail.", "The rest of the states lies in shells that aren't named, such as most elements' outer s, or in no orbital, as between the atoms. Most metals' empty p shells aren't projected on, so their neighbours' counts and shares take in part of that weight.", "These states are calculated without spin–orbit coupling, which would split W 5d."], "values": {"filled_shells": {"W 5d": {"electrons_per_atom": 4.8, "centre_eV": -3.06, "lower_mark_eV": -4.9, "upper_mark_eV": -1.2}, "Mo 4d": {"electrons_per_atom": 5.2, "centre_eV": -3.02, "lower_mark_eV": -4.9, "upper_mark_eV": -1.2}}, "states_at_the_fermi_level_per_eV_per_atom": 0.51, "mean_states_per_eV_per_atom_in_ranges_from_the_fermi_level": {"−1.5 to 0 eV": 0.54, "−0.3 to 0 eV": 0.48, "0 to 0.3 eV": 0.63, "0 to 1.5 eV": 0.92}, "shares_at_the_fermi_level_percent": {"Mo 4d": 75, "W 5d": 13, "the rest": 12}, "states_at_the_fermi_level_per_eV_per_atom_of_its_element": {"W 5d": 0.39, "Mo 4d": 0.46}}, "structure": {"cell": {"a": 9.462, "b": 4.457, "c": 5.473, "beta": 125.34}, "sites": [["W", "2a", 0, 0, 0], ["Mo", "2c", 0, 0, 0.5], ["Mo", "4i", 0.333, 0, -0.0001], ["Mo", "4i", 0.3336, 0, 0.5014]], "relaxed_in": "r²SCAN", "starting_structure": "a calculated one from the Alexandria database"}, "ground_state": {"method": "r²SCAN", "program": "our DFT code", "energy_above_hull_meV_per_atom": 3, "magnetic_order": "none"}, "notes_on_the_results": {"notes": ["Within 1.5 eV of the Fermi level the density of states, per eV and atom and averaged over about 0.1 eV, is highest (1.25) at +1.40 eV. Within 1.5 eV of the Fermi level it is lowest (0.44) at −0.60 eV."]}, "run_times": {"this_property": ["Our DFT code, r²SCAN single point with density of states (6 atoms, 10×10×10 k-mesh, 19×19×19 k-mesh for the density of states): 53 s on 16 vCPUs (AMD EPYC)."]}}